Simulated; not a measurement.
{"formula": "Au3GeSb", "space_group": "C2/m", "property": "Bader charges", "method": {"name": "r²SCAN, with Bader's analysis of the density", "program": "our DFT code", "known_error": "In our tests on over 100 crystals, our DFT code's and VASP's mean charges of an element differed by 0.01 e in the median, and by about 0.3 e at most, in perchlorates, where our DFT code's match a calculation with all the electrons."}, "notes": ["Sites are numbered by element in the order of the structure's list, and are given only where an element's atoms differ by 0.05 e or more.", "A Bader charge is not an oxidation state: in a salt it's usually smaller, and in an alloy it also counts how the atoms share the space.", "Our own script averages the atoms' charges, and gives any maximum of the density on a bond between two like atoms of a non-metal or metalloid to those atoms.", "Electrons between the atoms, as in an electride, count as an atom's unless the density has a maximum there.", "The values leave out spin–orbit coupling."], "values": {"mean_charges_e": {"Au": -0.36, "Ge": 0.59, "Sb": 0.48}, "charges_of_unlike_sites_e": {"Au1": -0.25, "Au2": -0.36, "Au3": -0.45}, "mean_basin_volumes_Å3": {"Au": 22.5, "Ge": 17.1, "Sb": 23.6}}, "structure": {"cell": {"a": 13.22, "b": 4.457, "c": 7.631, "beta": 105.92}, "sites": [["Au", "4i", 0.0885, 0, 0.1491], ["Au", "4i", 0.1866, 0, 0.5234], ["Au", "4i", 0.3849, 0, 0.0632], ["Ge", "4i", 0.1931, 0, 0.8576], ["Sb", "4i", 0.4322, 0, 0.6294]], "relaxed_in": "r²SCAN", "starting_structure": "a calculated one from the Alexandria database"}, "ground_state": {"method": "r²SCAN", "program": "our DFT code", "energy_above_hull_meV_per_atom": 87, "magnetic_order": "none"}, "notes_on_the_results": {"notes": ["The remaining notes are on the crystal's structure and ground state.", "The crystal's relaxation began in space group P-1 with 10 atoms in the primitive cell, and ended within 0.03 Å of the higher symmetry of space group C2/m."]}, "run_times": {"this_property": ["Our DFT code, r²SCAN single point with Bader charges (10 atoms, 462 k-points): 32 s on 16 vCPUs (AMD EPYC)."]}}